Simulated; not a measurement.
{"reaction": "BiH2(CF3) → BiH2 + CF3", "what": "Loss of CF3 from dihydrido(trifluoromethyl)bismuth as a radical, in the gas", "ligands": {"CF3": "trifluoromethyl"}, "about": "Each species is calculated as one uncharged molecule in vacuum, in its lowest form found, whatever its form in a real solid, liquid or vapour. Molecules are chosen to fill series, and some have never been made.", "series": ["Loss of CF3 from MH2(CF3) as a radical, in the gas", "Loss of X from BiH2X as a radical, in the gas", "Loss of CF3 from Bi(CF3)Z2 as a radical, in the gas"], "method": {"program": "The DFT code, in Gaussian basis sets, with all electrons and scalar relativity (X2C).", "structures": "Shapes, conformers and spins were searched with the learned potential OrbMol-v2. The lowest few of each spin were then relaxed in PBE0-D3(BJ), which also gave the harmonic vibrations. That used x2c-TZVPPall on C and H, and the energies' basis on other atoms.", "energies": "Single points on those structures, each with a search for lower electronic states, in x2c-TZVPPall (quadruple zeta from K on) with added diffuse functions, and with no counterpoise correction. Open shells are unrestricted, and so is a singlet where that lowers it. Each species has the spin that is lowest in ωB97M-V, which is the main method. ωB97M(2) is a double hybrid.", "CCSD(T)": "On restricted Hartree–Fock orbitals, in x2c-TZVPPall, plus MP2's change on going to x2c-QZVPPall with added diffuse functions. Hf to Hg instead have cc-pwCVTZ-PP and cc-pwCVQZ-PP, with core potentials. The valence is correlated, with any shells just under it, and the rest is frozen. It isn't extrapolated to a complete basis.", "thermal_terms": "An ideal gas at 1 bar, of rigid rotors with PBE0-D3(BJ)'s unscaled harmonic vibrations. The entropy of modes under about 100 cm⁻¹ is damped by Grimme's formula. Only one conformer counts, so entropies and free energies of floppy molecules are rough. All the methods share these terms, and the spin–orbit shift.", "charges_and_bond_orders": "Intrinsic charges and spin populations come from the DFT code's own form of intrinsic atomic orbitals, and bond orders are Wiberg–Mayer indices in similar orbitals.", "spin_orbit_coupling": "Its shift is that of self-consistent two-component PBE0, in a triple-zeta basis with spin–orbit core potentials on heavy atoms. A light degenerate radical has its first-order lowering instead, and a free F, Cl or Br atom has its hydride's shift plus that lowering (an atom's from the DFT code's built-in PBE atom)."}, "check_against_measurements": "This reaction counts as unchecked, as the check had too few cases like it. On 36 measured main-group bond enthalpies (nearly all to H, halogens or alkyls, and none of them to Ga or In), ωB97M-V is off by a mean of 10 kJ/mol (3.1%), and passes the marks that were set beforehand.", "check_of_the_search": "Of 139 random reactions that were searched again, with 2.5 times the effort and other random starts, 0 of 263 species and 2 of 32 saddles came out over 4 kJ/mol lower. The largest fall in a barrier was 41 kJ/mol (13%). The reaction enthalpies moved by a mean of 0.1 kJ/mol (0.04%). That leaves out 1 whose repeat hadn't ended.", "products_less_reactants": {"enthalpy_at_298_K_kJ_per_mol": {"ωB97M-V": 206.5, "PBE0-D3(BJ)": 193.7, "r²SCAN-D4": 187.5, "ωB97M(2)": 206.1, "CCSD(T)": 204.2}, "agreement": "The 5 values agree on its sign. They span 19 kJ/mol, or 9% of ωB97M-V's.", "its_parts_kJ_per_mol": {"ωB97M-V electronic energy": 221.5, "spin–orbit shift": -8.0, "PBE0-D3(BJ) zero-point energy": -9.5, "heating to 298 K": 2.5}, "PBE0-D3(BJ)_entropy_at_298_K_J_per_mol_K": 157, "ωB97M-V_Gibbs_energy_at_1_bar_kJ_per_mol": {"298 K": 160, "500 K": 128, "700 K": 97}, "D3(BJ)_dispersion's_part_of_PBE0's_value_kJ_per_mol": 6.2}, "the_broken_bond_in_PBE0-D3(BJ)": {"ligand": "CF3", "distances_Å": {"Bi–C": 2.31}, "bond_order": 0.85, "relaxed_force_constant_N_per_m": 168, "ligand's_intrinsic_charge_e": -0.25, "ligand's_Bader_charge_e": -0.41, "electronic_energy_to_part_the_unrelaxed_fragments_kJ_per_mol": 226, "their_relaxation_afterwards_kJ_per_mol": {"the rest": 0, "the ligand": -18}}, "ceilings_on_the_rate": {"method": "A rough ceiling, as no path was searched: the equilibrium constant, times the rate at which the two products would rejoin if every collision of hard spheres 5 Å across did so, and at most kT/h. A barrier to rejoining, a change of spin or the need to line up makes the real rate lower, perhaps by powers of ten. It's the forward rate alone, in the high-pressure limit, so a small molecule at a reactor's pressure can be far slower, and a surface far faster. The rates aren't checked against measurements, and an error of 10 kJ/mol changes one 8-fold at 300 °C. The methods share their entropies, whose error can be tenfold too, and isn't in the spread.", "200 °C": {"log10_of_the_rate_per_s": {"ωB97M-V": -4.9, "PBE0-D3(BJ)": -3.5, "r²SCAN-D4": -2.8, "ωB97M(2)": -4.8, "CCSD(T)": -4.6}, "spread_across_methods_in_powers_of_ten": 2.1, "in_ωB97M-V": {"set_by": "the products' parting", "ΔH_kJ_per_mol": 205, "log10_of_the_prefactor_of_exp(−ΔH/RT)_per_s": 17.7}}, "300 °C": {"log10_of_the_rate_per_s": {"ωB97M-V": -0.9, "PBE0-D3(BJ)": 0.2, "r²SCAN-D4": 0.8, "ωB97M(2)": -0.9, "CCSD(T)": -0.7}, "spread_across_methods_in_powers_of_ten": 1.7, "in_ωB97M-V": {"set_by": "the products' parting", "ΔH_kJ_per_mol": 203, "log10_of_the_prefactor_of_exp(−ΔH/RT)_per_s": 17.6}}, "400 °C": {"log10_of_the_rate_per_s": {"ωB97M-V": 1.8, "PBE0-D3(BJ)": 2.8, "r²SCAN-D4": 3.3, "ωB97M(2)": 1.8, "CCSD(T)": 2.0}, "spread_across_methods_in_powers_of_ten": 1.5, "in_ωB97M-V": {"set_by": "the products' parting", "ΔH_kJ_per_mol": 202, "log10_of_the_prefactor_of_exp(−ΔH/RT)_per_s": 17.4}}}, "species": [{"species": "BiH2(CF3)", "name": "dihydrido(trifluoromethyl)bismuth", "formula": "CH2BiF3", "spin": "singlet", "starts_relaxed": {"by the learned potential": 24, "by DFT, until clearly higher": 5}, "in_PBE0-D3(BJ)": {"bonds_to_the_centre": [{"ligand": "H", "count": 2, "distances_Å": {"Bi–H": 1.783}, "bond_order": 0.98, "relaxed_force_constant_N_per_m": 202, "ligand's_intrinsic_charge_e": -0.09}, {"ligand": "CF3", "count": 1, "distances_Å": {"Bi–C": 2.31}, "bond_order": 0.85, "relaxed_force_constant_N_per_m": 168, "ligand's_intrinsic_charge_e": -0.25}], "angles_degrees": {"C–Bi–H": [90], "H–Bi–H": [90]}, "centre's_charge_e": {"intrinsic": 0.43, "Bader": 0.94}, "dipole_moment_D": 2.75, "highest_filled_level_eV": -8.08, "orbital_gap_eV": 6.88, "zero_point_energy_kJ_per_mol": 68.3, "entropy_at_298_K_J_per_mol_K": 350, "strongest_harmonic_infrared_bands_[cm⁻¹,km/mol]": [[569, 30], [771, 17], [1122, 607], [1153, 226], [1849, 390]], "atoms_Å": "Bi 0.000 0.000 0.000; H 0.005 -1.783 0.040; H -1.378 -0.015 -1.132; F -2.482 -0.820 1.686; C -1.465 0.041 1.786; F -0.820 -0.240 2.931; F -1.998 1.268 1.928"}}, {"species": "BiH2", "name": "bismuth dihydride", "formula": "H2Bi", "spin": "doublet", "⟨S²⟩_in_ωB97M-V": 0.753, "starts_relaxed": {"by the learned potential": 8, "by DFT, until clearly higher": 3}, "in_PBE0-D3(BJ)": {"bonds_to_the_centre": [{"ligand": "H", "count": 2, "distances_Å": {"Bi–H": 1.788}, "bond_order": 0.99, "relaxed_force_constant_N_per_m": 197, "ligand's_intrinsic_charge_e": -0.09}], "angles_degrees": {"H–Bi–H": [90]}, "centre's_charge_e": {"intrinsic": 0.19, "Bader": 0.57}, "centre's_intrinsic_spin_population": 1.06, "dipole_moment_D": 0.89, "highest_filled_level_eV": -6.08, "orbital_gap_eV": 3.09, "zero_point_energy_kJ_per_mol": 26.5, "entropy_at_298_K_J_per_mol_K": 243, "strongest_harmonic_infrared_bands_[cm⁻¹,km/mol]": [[773, 23], [1827, 461]], "atoms_Å": "Bi 0.000 0.000 0.000; H -1.733 -0.134 -0.418; H 0.311 -1.560 -0.816"}}, {"species": "CF3", "name": "trifluoromethyl radical", "formula": "CF3", "smiles": "F[C](F)F", "spin": "doublet", "⟨S²⟩_in_ωB97M-V": 0.752}], "run_times": ["search over shapes, conformers and spins, with the learned potential OrbMol-v2, 3 runs (3 to 7 atoms): 12 to 36 s each on 4 vCPUs (AMD EPYC).", "PBE0-D3(BJ) relaxations and vibrations, in the DFT code, 3 runs (3 to 7 atoms): 25 to 443 s each on 4 vCPUs (AMD EPYC).", "single points in four functionals, with PBE0's charges and bond orders, in the DFT code, 3 runs (3 to 7 atoms): 10 to 86 s each on 4 vCPUs (AMD EPYC).", "PBE0 single points without and with spin–orbit coupling, in the DFT code, 3 runs (3 to 7 atoms): 5 to 8 s each on 4 vCPUs (AMD EPYC).", "CCSD(T) in a triple-zeta basis, and MP2 in a quadruple-zeta one, in the DFT code (7 atoms): 24 s on 16 vCPUs (AMD EPYC).", "CCSD(T) in a triple-zeta basis, and MP2 in a quadruple-zeta one, in the DFT code, 2 runs (3 to 4 atoms): 8 to 17 s each on 4 vCPUs (AMD EPYC).", "PBE0-D3(BJ) single points of the two unrelaxed fragments, in the DFT code (3 atoms): 8 s on 4 vCPUs (AMD EPYC)."]}